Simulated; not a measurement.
{"formula": "Ga2O3", "space_group": "C2/m", "property": "point defect", "of": {"defect": "F on O's site", "site": ["O", "4i", 0.1642, 0, 0.6092]}, "method": {"name": "r²SCAN supercell at one k-point, searched from several starting structures in PBEsol, corrected for its size, and set against HSE06's band edges, with the energies of the states that are stable or nearly so from a larger supercell of 160 atoms", "program": "VASP 6.6.1, with our DFT code for the band edges and the permittivity, and pydefect 0.10.1 for the correction", "known_error": "Twenty donors' levels were 0.15 eV from measured ones on average, but the seven deeper than 0.1 eV were 0.4 off and the worst 1.4; formation energies were 0.5 eV off for Schottky and Frenkel pairs, nearly all in halides, and a like calculation of neutral oxygen vacancies was 0.8 eV off; those tests had no larger supercell."}, "notes": ["Only the nearest neighbours are listed, so longer bonds may be left out. An element's sites are numbered in the order in which the structure lists them. HSE06 often makes so wide a gap too narrow, by a few tenths of an eV or, in the widest, by over 2 eV, so levels may lie further from one edge or both than is given, and one just inside the true gap may be missed. The edges' error also passes into the formation energies of charged states, and of those with a shallow or localised carrier.", "The remaining notes are on the crystal's structure and ground state.", "The gap in r²SCAN is typically 20 to 30% too narrow, by our tests."], "caution": "Some of these results are doubtful; see the notes after them.", "structure": {"cell": {"a": 12.255, "b": 3.039, "c": 5.808, "beta": 103.81}, "sites": [["Ga", "4i", 0.0905, 0, 0.2948], ["Ga", "4i", 0.3413, 0, 0.1855], ["O", "4i", 0.1642, 0, 0.6092], ["O", "4i", 0.1733, 0, 0.0635], ["O", "4i", 0.4963, 0, 0.7562]], "relaxed_in": "r²SCAN", "starting_structure": "a measured one from the Crystallography Open Database"}, "values": {"host_band_gap_eV": 4.18, "stable_charges": [1, 0], "transition_levels": [{"charges": "+1/0", "above_valence_band_eV": 4.15, "below_conduction_band_eV": 0.03, "kind": "shallow donor"}], "formation_energy_with_fermi_level_at_valence_band_top_eV": {"+1": -3.01, "0": 1.14}, "formation_energy_with_fermi_level_in_mid_gap_eV": -0.92, "growth_for_these_energies": {"favours_the_defect": "most", "chemical_potentials_from_elements_at_0_K_eV": {"F": -3.81, "O": -3.36}, "in_equilibrium_with": ["solid GaO from our own calculations", "solid GaF₃ from the Materials Project"]}}, "ground_state": {"method": "r²SCAN", "program": "our DFT code", "energy_above_hull_meV_per_atom": 0, "magnetic_order": "none"}, "notes_on_the_results": {"notes": ["Charges from +1 to −1 were calculated, in a supercell of 80 atoms whose images lie 9.5 Å apart. There, at one mean-value k-point, away from Γ, VASP relaxed 29 defect structures with PBEsol, and then, with r²SCAN, the best at each charge that the defect held. A relaxation stops, often at its first step in the second functional, once it is predicted to gain under 4 meV more in the first or 8 meV in the second, and that gain is counted. One that runs out of steps may have up to 50 meV left. The size correction (after Kumagai and Oba) uses a static permittivity of 10.0 to 12.4 by axis. Each of three sites of O had its own search through the charges. The numbers here are for the site O1, on which the defect costs least in r²SCAN, to within 0.05 eV, at a charge of +1.", "Aligned by the mean electrostatic potential, HSE06's valence-band top lies 0.85 eV below r²SCAN's, and its conduction-band bottom 0.33 eV above r²SCAN's, whose gap is 3.00 eV with the supercell's settings. Unless it is said below, a deep level stays put while those edges move, so its depth changes by that edge's shift.", "With r²SCAN, VASP also relaxed the states that are stable or nearly so in a larger supercell, of 160 atoms whose images lie 12.2 Å apart, and corrected them likewise. That changed their energies by 0.00 eV at +1. The results include those changes, while the structures and any other state's energy are the first cell's. Counting from the valence-band top, the first cell alone gave (+1/0) shallow, about 0.03 eV from the conduction-band bottom by a hydrogen-like model.", "The level (+1/0) is shallow: no deeper state of its electron was found by a search that began in PBEsol, and a hydrogen-like model with a calculated band mass of 0.26 free-electron masses binds it by roughly 0.03 eV.", "At a charge of +1, it has 3 Ga at 1.94 to 2.15 Å, where O had 3 Ga at 1.83 to 1.94 Å.", "At a charge of −1 the extra electrons spread widely from each of the search's usual starting structures that settled in PBEsol, whose conduction band lies too low. So four distorted starting structures were relaxed again at a k-point where that band lies 1.18 eV higher. The lowest structure that kept those electrons localised was relaxed in r²SCAN at the usual k-point, and kept them there too.", "The levels on the other sites are only for information, and are from r²SCAN's energies in the first supercell, counted from HSE06's valence-band top. On O2 it costs 0.21 eV more in mid-gap, and has (+1/0) shallow, about 0.03 eV from the conduction-band bottom by a hydrogen-like model. On O3 it costs 0.39 eV more in mid-gap, and has (+1/0) shallow, about 0.03 eV from the conduction-band bottom by a hydrogen-like model.", "With the Fermi level at the valence-band top, the formation energy is 6.70 eV at a charge of −1. By these runs that charge is never stable, and in a larger cell the defect may not keep it.", "F₂ and O₂ are taken as no richer than at 1000 K and 1 bar, and all else is at 0 K. With the Fermi level less than 3.01 eV above the valence-band top its energy is below zero, so it would form until it had pushed the Fermi level back."]}, "run_times": {"this_property": ["Our DFT code, r²SCAN single point (10 atoms, 96 k-points): 14 s on 4 vCPUs (Intel Xeon).", "Our DFT code, HSE06 single point with band energies (10 atoms, 72 k-points, bands at 5 k-points): 32 s on 16 vCPUs (Intel Xeon).", "Our DFT code, r²SCAN single point with band energies (10 atoms, 200 k-points, bands at 4 k-points): 5 s on 4 vCPUs (Intel Xeon).", "Our DFT code, r²SCAN DFPT Γ-point phonons, permittivity and Born charges with their ground state (10 atoms, 96 k-points, further k-points of its own for the field's response): 20 s on 16 vCPUs (Intel Xeon).", "pydefect, finite-size charge corrections, 33 runs: 2 to 3 s each on 4 vCPUs, summing to 80 s.", "Its runs, timed or not, include those on the perfect crystal, and any on an element, but not those behind its hull of competing phases."]}}